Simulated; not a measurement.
{"formula": "Ga3AlO6", "space_group": "R-3", "property": "lattice thermal conductivity", "of": {"temperature_K": 300}, "method": {"name": "the phonons' Boltzmann equation with three-phonon, four-phonon and isotope scattering, and wave-like tunnelling between branches, on forces from r²SCAN", "program": "The DFT code, phono3py 4.13 and FourPhonon 1.3, with our own scripts for the force constants", "known_error": "In our test of r²SCAN near 300 K on 44 crystals that are bonded in three dimensions, it lay typically 13% above single crystals' measured values and 50% above polycrystals', and one in ten was off by a factor of 2."}, "notes": ["The conductivity is the ordered model's. Scattering by disorder is left out, so the disordered alloy's may be several times lower, above all where it mixes unlike masses.", "The conductivity is a mean over directions, for the perfect lattice as it is at 0 K, whether or not that survives to this temperature.", "The force constants were fitted to the forces in 70 randomly displaced supercells, with Born charges found by perturbation theory with r²SCAN.", "The strongest bonds set the cubic forces' share, which says little of a loosely held atom.", "The carriers' medians are weighted by the heat that each mode carries, and that of the free path needn't be the product of the other two. These medians follow whichever modes still carry the heat, so more scattering can raise them.", "Branches are counted from the lowest at each wavevector.", "The phonons' mesh has 441 wavevectors, and a listed mode's share of the heat is that of all its equivalent wavevectors together. The modes nearest Γ also stand for the longer waves that the mesh misses, so their shares, and those of the lowest frequencies, depend on the mesh.", "Tunnelling between branches is in the conductivity, and is left out of the shares of the heat and of the medians. Tunnelling isn't calculated again for any figure in grains, with one isotope or without four-phonon scattering.", "The grains' walls are taken to scatter every phonon.", "Wavevectors q are in the reciprocal axes of the conventional cell.", "The remaining notes are on the crystal's structure and ground state.", "The gap in r²SCAN is typically 20 to 30% too narrow, by our tests."], "structure": {"cell": {"a": 4.929, "c": 26.675}, "sites": [["Ga", "6c", 0, 0, 0.0737], ["Ga", "6c", 0, 0, 0.1784], ["Ga", "6c", 0, 0, 0.3213], ["Al", "6c", 0, 0, 0.4258], ["O", "18f", 0.001, 0.2994, 0.3759], ["O", "18f", 0.0109, 0.6955, 0.1246]], "relaxed_in": "r²SCAN", "starting_structure": "an ordered model of a disordered alloy, made by putting other elements into a structure from the Materials Project or the Crystallography Open Database and relaxing it with the learned potential PET-OMat"}, "values": {"conductivity_W_per_m_K": 13, "conductivity_by_axis_W_per_m_K": {"a": 12, "b": 12, "c": 15}, "isotopically_pure_conductivity_W_per_m_K": 13, "conductivity_in_100_nm_grains_W_per_m_K": 7.0, "lattice_thermal_diffusivity_mm2_per_s": 4.0, "isochoric_heat_capacity_MJ_per_m3_K": 3.17, "heat_carriers": {"median_free_path_nm": 84, "median_speed_km_per_s": 4.4, "median_lifetime_ps": 15, "percent_of_heat_capacity_that_carries_half_the_heat": 0.43}, "frequency_below_which_heat_is_carried_cm-1": {"50%": 94, "90%": 182}, "percent_of_heat_by_frequency_cm-1": {"0 to 50": 16, "50 to 100": 45, "100 to 150": 25, "150 to 200": 5, "200 to 250": 3, "250 to 300": 2, "over 300": 4}, "percent_of_heat_by_branch": {"1": 17, "2": 28, "3": 33, "4": 4, "5": 6, "6": 1, "7 to 60": 12}, "modes_that_carry_the_most_heat": [{"branch": 3, "at": "q = (0, 0, 1/3)", "equivalent_wavevectors": 2, "frequency_cm-1": 34, "speed_km_per_s": 8.2, "lifetime_ps": 280, "percent_of_heat": 10.0}, {"branch": 3, "at": "q = (1/7, 0, 0)", "equivalent_wavevectors": 6, "frequency_cm-1": 94, "speed_km_per_s": 8.1, "lifetime_ps": 18, "percent_of_heat": 6.5}, {"branch": 3, "at": "q = (0, 1/7, 1/3)", "equivalent_wavevectors": 6, "frequency_cm-1": 100, "speed_km_per_s": 8.1, "lifetime_ps": 16, "percent_of_heat": 4.8}, {"branch": 2, "at": "q = (1/7, 0, 0)", "equivalent_wavevectors": 6, "frequency_cm-1": 51, "speed_km_per_s": 4.5, "lifetime_ps": 31, "percent_of_heat": 3.6}, {"branch": 2, "at": "q = (1/7, 0, 1/3)", "equivalent_wavevectors": 6, "frequency_cm-1": 56, "speed_km_per_s": 4.7, "lifetime_ps": 31, "percent_of_heat": 3.2}, {"branch": 3, "at": "q = (1/7, 0, 1/3)", "equivalent_wavevectors": 6, "frequency_cm-1": 95, "speed_km_per_s": 7.7, "lifetime_ps": 11, "percent_of_heat": 3.2}, {"branch": 3, "at": "q = (0, 0, 2/3)", "equivalent_wavevectors": 2, "frequency_cm-1": 68, "speed_km_per_s": 8.0, "lifetime_ps": 70, "percent_of_heat": 2.9}, {"branch": 2, "at": "q = (0, 1/7, 2/3)", "equivalent_wavevectors": 6, "frequency_cm-1": 63, "speed_km_per_s": 4.5, "lifetime_ps": 31, "percent_of_heat": 2.4}], "heat_capacity_weighted_anharmonic_linewidth_percent_of_frequency": 1.6, "cubic_forces_at_classical_thermal_displacements_percent_of_harmonic": 12, "four_phonon_percent_of_heat_carrying_phonons_scattering": 4, "tunnelling_percent_of_conductivity": 6}, "ground_state": {"method": "r²SCAN", "program": "dft", "energy_above_hull_meV_per_atom": 21, "magnetic_order": "none"}, "notes_on_the_results": {"notes": ["The conductivity would be 4% higher without four-phonon scattering, and unchanged in the relaxation-time approximation.", "Our own correction for the longest sound waves, which phono3py's mesh samples poorly, gives 6% of the conductivity.", "A separate calculation of its harmonic spectrum, by frozen waves, found no imaginary mode at its own wavevectors."]}, "run_times": {"this_property": ["Drawing of randomly displaced supercells: 2 s on 4 vCPUs (Intel Xeon).", "r²SCAN single point, 58 runs: from 9 s (100 atoms, 4 k-points) to 20 s (100 atoms, 2×2×2 k-mesh) on 16 vCPUs (AMD EPYC), summing to 12 min.", "r²SCAN single point, 16 runs: from 14 s (60 atoms, 6 k-points) to 27 s (60 atoms, 2×2×2 k-mesh) on 4 vCPUs (AMD EPYC), summing to 5.6 min.", "r²SCAN DFPT permittivity and Born charges with their ground state (20 atoms, 50 k-points, 50-point k-mesh for the density and further k-points of its own for the field's response): 14 s on 16 vCPUs (AMD EPYC).", "phono3py and FourPhonon, phonon Boltzmann transport with three-phonon scattering and randomly sampled four-phonon processes, after a fit of force constants to given forces (20 atoms, 441 three-phonon q-points): 7.5 min on 16 vCPUs (Intel Xeon).", "Together these used 5.6 vCPU-hours."]}}